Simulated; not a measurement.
{"formula": "Rb2TlInBr4", "space_group": "P2/m", "property": "relaxed structure and formation energy", "method": {"name": "r²SCAN+rVV10", "program": "our DFT code"}, "notes": ["A learned potential took the relaxation's first steps, and DFT finished it. No distortion of lower symmetry was looked for, except any that an order of spins or orbitals brings, so the crystal may be unstable against one.", "The values with spin–orbit coupling rest on a further run, with no atom moved. All the others leave it out. In our tests on six compounds, our DFT code and VASP differed by 0.01 eV per atom on average in the coupling's effect on the formation energy.", "The hull is built from a list of measured and predicted phases of these elements, in the same method. Most of those were relaxed by a learned potential and then loosely by DFT, which in a few left the potential's cell as it was.", "Without spin–orbit coupling, which lowers free atoms of Tl, Pb, Bi and Po, the cohesive energy is too high.", "A label such as Rb1 counts that element's sites, in the structure's order.", "The formation energy is relative to bcc Rb, hcp Tl, fcc In and solid Br₂.", "Our list of phases has no other structure of this formula, so none was compared.", "Without spin–orbit coupling, the gap in r²SCAN+rVV10 of a halide of Tl or Pb is typically about 10% too narrow.", "With spin–orbit coupling a gap in r²SCAN+rVV10 is usually too narrow, so it needn't be nearer the real one than the gap without."], "structure": {"cell": {"a": 8.218, "b": 4.759, "c": 8.238, "beta": 109.54}, "sites": [["Rb", "1a", 0, 0, 0], ["Rb", "1f", 0, 0.5, 0.5], ["Tl", "1e", 0.5, 0.5, 0], ["In", "1g", 0.5, 0, 0.5], ["Br", "2m", 0.2574, 0, 0.7518], ["Br", "2n", 0.2579, 0.5, 0.2533]], "relaxed_in": "r²SCAN+rVV10", "before_relaxation": {"source": "a calculated one from the Alexandria database", "space_group": "P2/m", "cell": {"a": 8.388, "b": 4.875, "c": 8.419, "beta": 109.65}, "sites": [["Rb", "1a", 0, 0, 0], ["Rb", "1f", 0, 0.5, 0.5], ["Tl", "1e", 0.5, 0.5, 0], ["In", "1g", 0.5, 0, 0.5], ["Br", "2m", 0.2579, 0, 0.7514], ["Br", "2n", 0.2589, 0.5, 0.2544]]}}, "values": {"formation_energy_eV_per_atom": -1.38, "energy_above_hull_meV_per_atom": 42, "cohesive_energy_eV_per_atom": 2.95, "band_gap_eV": 2.92, "gap_is_direct": false, "least_direct_gap_eV": 2.98, "density_g_per_cm3": 4.43, "volume_Å3_per_atom": 37.95, "magnetic_order": "none", "formation_energy_with_spin_orbit_eV_per_atom": -1.354, "band_gap_with_spin_orbit_eV": 2.81, "least_direct_gap_with_spin_orbit_eV": 2.86, "dimensions_of_bonding": 3, "is_polar": false, "nearest_neighbours_Å": {"In–Br": 3.32, "Tl–Br": 3.33, "Rb–Br": 3.39}, "neighbours": {"Rb1": "6 Br at 3.40 Å [RbBr₆ octahedron]", "Rb2": "6 Br at 3.39 Å [RbBr₆ octahedron]", "Tl": "6 Br at 3.33 Å [TlBr₆ octahedron]", "In": "6 Br at 3.32 Å [InBr₆ octahedron]", "Br1": "1 In at 3.32 Å, 2 Tl at 3.33 Å and 3 Rb (2 at 3.39 and 1 at 3.40 Å)", "Br2": "2 In at 3.32 Å, 1 Tl at 3.33 Å and 3 Rb (1 at 3.39 and 2 at 3.40 Å)"}, "lowest_mixture_of_other_formulas": [{"formula": "Rb3InBr6", "space_group": "Pnma", "share_of_atoms": 0.417, "formation_energy_eV_per_atom": -1.648, "structure_is_by_analogy": true}, {"formula": "RbBr", "space_group": "Pm-3m", "share_of_atoms": 0.25, "formation_energy_eV_per_atom": -1.985, "structure_is_from": "the Materials Project"}, {"formula": "TlBr", "space_group": "Pm-3m", "share_of_atoms": 0.25, "formation_energy_eV_per_atom": -0.954, "structure_is_from": "the Materials Project"}, {"formula": "In", "share_of_atoms": 0.083}], "energy_above_that_mixture_meV_per_atom": 42}, "notes_on_the_results": {"notes": ["Through its 6 Br, Tl shares edges with 2 Tl and 4 In. Through its 6 Br, In shares edges with 4 Tl and 2 In. That count leaves out Rb.", "The RbBr in the mixture lies 3 meV per atom below its usual form, which is in space group Fm-3m (COD 9009737).", "No moments survive from a start with parallel spins.", "The band gap is indirect, from the zone-boundary point k = (0.5, 0.5, 0) to the zone-boundary point k = (0.5, 0, 0). The least direct gap lies at the zone-boundary point k = (0.5, 0, 0). Here k is in the reciprocal axes of the conventional cell."], "on_the_method": {"known_error": "On compounds with a large volume per atom in our tests, it missed measured formation enthalpies by 0.06 eV per atom and volumes by 1.7% on average. Its competing phases and elements may have used any of our builds. Put on one zero, their energies agreed within 0.13 meV per atom in nine of ten, but about one magnetic run in fifty ended in another state."}}, "run_times": {"relaxation_and_ground_state": ["The learned potential PET-MAD, first guess at the structure, which DFT may not use (8 atoms): 11 s on 4 vCPUs (AMD EPYC).", "Our DFT code, r²SCAN+rVV10 single point, 2 runs (8 atoms): 7 s (24 k-points) and 13 s (32 k-points, spin-polarised) on 4 vCPUs (Intel Xeon).", "Our DFT code, r²SCAN+rVV10 relaxation (8 atoms, 32 k-points, 6 steps): 20 s on 4 vCPUs (Intel Xeon).", "Our DFT code, r²SCAN+rVV10 relaxation (8 atoms, 120 k-points, 2 steps): 9 s on 16 vCPUs (Intel Xeon).", "Our DFT code, r²SCAN+rVV10 single point with band energies, 2 runs (8 atoms, 32 k-points): 8 s (bands at 90 k-points) and 9 s (bands at 60 k-points) on 16 vCPUs (Intel Xeon).", "Our DFT code, r²SCAN+rVV10 single point with band energies (8 atoms, 32 k-points, bands at 17 k-points): 10 s on 4 vCPUs (Intel Xeon).", "Our DFT code, r²SCAN+rVV10+SOC single point with band energies, 2 runs (8 atoms, 24 k-points): 8 s (with a search for the band edges over many further k-points) and 9 s (bands at 13 k-points) on 16 vCPUs (Intel Xeon).", "Together these used 16 vCPU-minutes."]}}